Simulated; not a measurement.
{"formula": "Ba(OH)Br", "space_group": "Pnma", "property": "orbital make-up of the electronic states", "method": {"name": "r²SCAN, with Löwdin's projections of the states", "program": "our DFT code", "known_error": "In our tests on 61 crystals, our DFT code and VASP agreed within 0.05 eV on a centre and 1 point on a share nine times in ten, but another choice of orbitals often changes a share by 10 to 60% of itself, and typically moves a centre by 0.1 eV, or by 0.3 for an early metal's d and 0.7 for a metal's p."}, "notes": ["Our DFT code projects the states on free atoms' orbitals, made orthogonal by Löwdin's method, and our own script averages over energy, so counts and shares are approximate.", "A shell's centre is the mean energy of the middle 80% of its filled states, over all its element's atoms, and its marks are the means around their 10% and 90% points. Its count includes its share of the bonds, so a formally empty shell has one too.", "What a shell has below the lowest energy that is counted, as in the 2s bands of N, O and F, is left out, so its count can be short.", "Energies are from the valence-band top, and states are counted down to −12 eV, or −17 for Ba 5p. A shell may have gaps between its marks, so its centre is a mean and needn't be a level. Weight in a distant band can pull a mark far out, and the centre too.", "The shares of the highest filled and the lowest empty state are means over any states that are degenerate with them. Those within 0.3 eV can differ, since a flatter band nearby can outweigh that state.", "The empty d shell of Ba is projected on for the shares, and not for the counts.", "The d shell of Ba is wide enough to take in part of the neighbours' states, so its weight in the filled states can be too high.", "These states are calculated without spin–orbit coupling, which would split Ba 5p and Br 4p.", "The remaining notes are on the crystal's structure and ground state.", "The gap in r²SCAN is typically 20 to 30% too narrow, by our tests."], "caution": "Some of these results are doubtful; see the notes after them.", "structure": {"cell": {"a": 7.606, "b": 4.391, "c": 10.523}, "sites": [["Ba", "4c", 0.1966, 0.25, 0.0919], ["O", "4c", 0.3612, 0.25, 0.4624], ["H", "4c", 0.2645, 0.25, 0.4032], ["Br", "4c", 0.4654, 0.25, 0.8227]], "relaxed_in": "r²SCAN", "starting_structure": "a calculated one from the Materials Project"}, "values": {"filled_shells": {"Ba 5p": {"electrons_per_atom": 5.9, "centre_eV": -10.33, "lower_mark_eV": -10.5, "upper_mark_eV": -9.9}, "O 2p": {"electrons_per_atom": 5.3, "centre_eV": -1.58, "lower_mark_eV": -4.6, "upper_mark_eV": -0.3}, "H 1s": {"electrons_per_atom": 0.3, "centre_eV": -4.32, "lower_mark_eV": -5.3, "upper_mark_eV": -4.3}, "Br 4p": {"electrons_per_atom": 5.8, "centre_eV": -1.0, "lower_mark_eV": -1.6, "upper_mark_eV": -0.4}}, "shares_within_0.3_eV_of_the_valence_band_top_percent": {"O 2p": 57, "Br 4p": 37, "Ba 5d": 2, "the rest": 3}, "shares_within_0.3_eV_of_the_conduction_band_bottom_percent": {"Ba 5d": 10, "H 1s": 5, "O 2p": 4, "Br 4p": 2, "the rest": 80}, "shares_of_the_highest_filled_state_percent": {"O 2p": 53, "Br 4p": 43, "Ba 5d": 1, "the rest": 3}, "shares_of_the_lowest_empty_state_percent": {"Ba 5d": 6, "H 1s": 5, "O 2p": 3, "the rest": 86}}, "ground_state": {"method": "r²SCAN", "program": "our DFT code", "energy_above_hull_meV_per_atom": 0, "magnetic_order": "none"}, "notes_on_the_results": {"notes": ["The highest energy at which Ba 5p holds most of the states is −10.15 eV, and the next band begins 5.70 eV above that.", "The rest of the states lies in shells that aren't named, such as most elements' outer s, or in no orbital, as between the atoms. At the conduction-band bottom it is so large that the named shells are a poor description. Most metals' empty p shells aren't projected on, so their neighbours' counts and shares take in part of that weight."]}, "run_times": {"this_property": ["Our DFT code, r²SCAN single point with density of states, 2 runs (16 atoms, 72 k-points, 624-point k-mesh for the density of states): 32 to 35 s each on 16 vCPUs (AMD EPYC).", "Of these, the runs added for the analysis of the shells (methods run: r²SCAN) used 8.5 vCPU-minutes.", "Of these, the runs added for the analysis of the band edges (methods run: r²SCAN) used 9.3 vCPU-minutes.", "A calculation may also rest on runs that weren't added for it."]}}